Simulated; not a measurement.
{"formula": "Ca3(BO3)As", "space_group": "P6_3/mmc", "property": "elastic stiffness", "method": {"name": "r²SCAN, from the stresses under strains of about 1% with the atoms relaxed, at 0 K", "program": "dft", "known_error": "In our tests of r²SCAN on semiconductors and insulators without moments, the bulk modulus was typically 6% from the measured one (167 crystals), and the shear modulus 4%, mostly too high (57)."}, "notes": ["The constants are the independent ones, in Voigt's notation, with x along a and y in the plane of a and b.", "The first three moduli are a polycrystal's, as Hill's means of Reuss's and Voigt's bounds, and they give the sound speeds and the Debye temperature. The hydrostatic bulk modulus is a single crystal's, in the limit of zero pressure. The minimum conductivity is Cahill's estimate of what vibrations alone would carry in the same solid fully disordered, at high temperature, and isn't the crystal's.", "An elastically stable crystal can still have unstable vibrations.", "The remaining notes are on the crystal's structure and ground state.", "The gap in r²SCAN is typically 20 to 30% too narrow, by our tests."], "structure": {"cell": {"a": 5.072, "c": 12.116}, "sites": [["Ca", "2b", 0, 0, 0.25], ["Ca", "4f", "1/3", "2/3", 0.6057], ["B", "2c", "1/3", "2/3", 0.25], ["As", "2a", 0, 0, 0], ["O", "6h", 0.4891, 0.9782, 0.25]], "relaxed_in": "r²SCAN", "starting_structure": "a calculated one, made by putting other elements into a structure from the Materials Project or the Crystallography Open Database and relaxing it with the learned potential PET-OMat"}, "values": {"bulk_modulus_GPa": 70.0, "shear_modulus_GPa": 48.3, "young_modulus_GPa": 118, "poisson_ratio": 0.22, "elastically_stable": true, "elastic_constants_GPa": {"C11": 166, "C12": 43.5, "C13": 31.0, "C33": 105, "C44": 38.1}, "density_g_per_cm3": 3.12, "hydrostatic_bulk_modulus_GPa": 68.0, "bulk_modulus_bounds_GPa": [68.0, 72.1], "shear_modulus_bounds_GPa": [47.0, 49.7], "universal_anisotropy_index": 0.35, "bulk_over_shear_modulus": 1.45, "young_moduli_along_x_y_z_GPa": [150, 150, 95.8], "linear_compressibilities_along_x_y_z_per_TPa": [3.68, 3.68, 7.35], "longitudinal_sound_speed_km_per_s": 6.56, "transverse_sound_speed_km_per_s": 3.93, "mean_sound_speed_km_per_s": 4.35, "debye_temperature_K": 505, "minimum_lattice_thermal_conductivity_W_per_m_K": 1.2}, "ground_state": {"method": "r²SCAN", "program": "dft", "energy_above_hull_meV_per_atom": 0, "magnetic_order": "none"}, "run_times": {"this_property": ["r²SCAN relaxation in a fixed cell for the elastic constants, 5 runs (16 atoms, 108 k-points): from 6 s (2 steps) to 17 s (4 steps) on 16 vCPUs (AMD EPYC), summing to 57 s."]}}